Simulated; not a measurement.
{"formula": "Ag2Sc2US6", "space_group": "C2/m", "property": "effective masses", "method": {"name": "r²SCAN without spin–orbit coupling or phonons, as the bare bands' conductivity masses, averaged over each edge's carriers at 300 K", "program": "The DFT code and BoltzTraP2 26.3.1"}, "notes": ["A carrier's mass is the harmonic mean over directions.", "The distance to the next band is the least at one k-point, among the states within 0.1 eV of the edge.", "The masses are averaged over magnetic domains.", "The moments are held in their order, which a real crystal may have lost at 300 K. Another order, even of nearly the same energy, can halve or double a heavy mass.", "In reality an actinide's 5f bands are much changed by spin–orbit coupling and by correlation, which are left out, so the figures for any edge that is made of them are only a rough guide.", "The remaining notes are on the crystal's structure and ground state.", "A partly filled 5f shell has several states in r²SCAN, and a calculation can end in one that is up to 0.1 eV per atom above the lowest, with another gap and another ranking of the magnetic orders. An order of the 5f electrons can distort a crystal far more here than it really does: in our tests it strained a cubic one by 3.5%.", "The ground state's moments on uranium are the spins alone, without the orbital moments that spin–orbit coupling brings. The real moments on uranium, and their order, may be quite different, or they may vanish.", "r²SCAN puts the filled 5f levels of uranium too high and the empty ones too low, so the real gap may be much wider than r²SCAN's.", "r²SCAN can choose the wrong magnetic order, or give one to a crystal that really has none."], "caution": "Some of these results are doubtful; see the notes after them.", "structure": {"cell": {"a": 6.728, "b": 11.523, "c": 6.537, "beta": 86.09}, "sites": [["Ag", "4i", -0.225, 0, 0.0499], ["Sc", "4h", 0, 0.3301, 0.5], ["U", "2c", 0, 0, 0.5], ["S", "4i", 0.3651, 0, 0.2875], ["S", "8j", 0.1608, 0.1718, 0.7171]], "relaxed_in": "r²SCAN", "starting_structure": "a calculated one from the Alexandria database"}, "values": {"electron_mass_mₑ": 20, "electron_masses_by_direction_mₑ": {"at 17° from [101]": 14, "along b": 23, "at 19° from [10−1]": 26}, "electron_density_of_states_mass_mₑ": 13, "effective_density_of_conduction_states_at_300_K_per_cm3": 1.2e+21, "distance_to_the_next_conduction_band_of_its_spin_eV": 0.13, "hole_mass_mₑ": 37, "hole_masses_by_direction_mₑ": {"along b": 31, "at 5° from [101]": 37, "at 7° from [10−1]": 48}, "hole_density_of_states_mass_mₑ": 14, "effective_density_of_valence_states_at_300_K_per_cm3": 1.4e+21, "distance_to_the_next_valence_band_of_its_spin_eV": 0.01}, "ground_state": {"method": "r²SCAN", "program": "dft", "energy_above_hull_meV_per_atom": 21, "magnetic_order": "antiferromagnetic"}, "notes_on_the_results": {"notes": ["The gap of these bands, 0.86 eV, is well under HSE06's, 2.38, so their edges may be other states than the real ones, or have other shapes.", "The magnetic cell is twice as large as the crystal's primitive cell. That folds the bands, so the next band can be the same one, brought from another wavevector."], "on_the_method": {"known_error": "We have no test on magnets or on bands as narrow as its electrons' and holes', whose masses depend strongly on the functional, and whose real carriers often hop as small polarons."}}, "run_times": {"this_property": ["r²SCAN single point with band energies, 5 runs (22 atoms, 90 k-points, spin-polarised): from 31 s (bands at 2 k-points) to 2.9 min (bands at 320 k-points) on 16 vCPUs (Intel Xeon), summing to 8.4 min.", "BoltzTraP2, band interpolation and Boltzmann transport (22 atoms, 14 bands, 204 irreducible k-points): 4 s on 4 vCPUs (AMD EPYC).", "Together these used 2.2 vCPU-hours."]}}